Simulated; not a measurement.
{"formula": "Eu3O4Br", "space_group": "Cmcm", "property": "Bader charges", "method": {"name": "r²SCAN, with Bader's analysis of the density", "program": "our DFT code", "known_error": "In our tests on over 100 crystals, our DFT code's and VASP's mean charges of an element differed by 0.01 e in the median, and by about 0.3 e at most, in perchlorates, where our DFT code's match a calculation with all the electrons."}, "notes": ["A Bader charge is not an oxidation state: in a salt it's usually smaller, and in an alloy it also counts how the atoms share the space.", "Our own script averages the atoms' charges, and gives any maximum of the density on a bond between two like atoms of a non-metal or metalloid to those atoms.", "The remaining notes are on the crystal's structure and ground state.", "r²SCAN puts Eu's filled 4f levels too high, which narrows the gap of a compound of divalent Eu or closes it, and its volume can be 5% too small. It also binds trivalent Eu too weakly, by about 0.6 eV for each Eu atom beyond its usual error, in our test against measurement.", "Beside the open 4f shell of trivalent Ce, Eu or Yb, the gap in r²SCAN usually opens at the 4f levels, and was 4 to 8 times too narrow in our tests on five oxides.", "r²SCAN can choose the wrong magnetic order, or give one to a crystal that really has none."], "caution": "The crystal's structure or ground state is in some doubt; see the notes after the results.", "structure": {"cell": {"a": 4.125, "b": 12.085, "c": 11.771}, "sites": [["Eu", "4c", 0, 0.3774, 0.25], ["Eu", "8f", 0, 0.322, 0.6001], ["O", "4c", 0, 0.5646, 0.25], ["O", "4c", 0, 0.8017, 0.25], ["O", "8f", 0, 0.2674, 0.0886], ["Br", "4a", 0, 0, 0]], "relaxed_in": "r²SCAN", "starting_structure": "a calculated one from the Materials Project"}, "values": {"mean_charges_e": {"Eu": 2.03, "O": -1.33, "Br": -0.79}, "mean_basin_volumes_Å3": {"Eu": 16.4, "O": 15.5, "Br": 35.5}}, "ground_state": {"method": "r²SCAN", "program": "our DFT code", "energy_above_hull_meV_per_atom": 8, "magnetic_order": "ferromagnetic", "kind_of_order_is_decided_in_this_method": false}, "notes_on_the_results": {"notes": ["The remaining notes are on the crystal's structure and ground state.", "Its Eu has a moment of about 6 μB, which marks it as trivalent, or nearly so. The real trivalent ion has no moment in its ground state, since its orbital moment, which is left out here, cancels its spin. r²SCAN also puts its one empty majority-spin 4f level at or just above the Fermi level, which closes any real gap or makes it far too narrow.", "The magnetic order is undecided, since the lowest states are too close to rank with confidence."]}, "run_times": {"this_property": ["Our DFT code, r²SCAN single point with Bader charges (16 atoms, 288 k-points, spin-polarised): 87 s on 16 vCPUs (AMD EPYC)."]}}